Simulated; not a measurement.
{"formula": "NaGaCl3", "space_group": "P2_1/m", "property": "relaxed structure and formation energy", "method": {"name": "r²SCAN+rVV10", "program": "dft"}, "notes": ["A learned potential took the relaxation's first steps, and DFT finished it. No distortion of lower symmetry was looked for, except any that an order of spins or orbitals brings, so the crystal may be unstable against one.", "The hull is built from a list of measured and predicted phases of these elements, in the same method. Most of those were relaxed by a learned potential and then loosely by DFT, which in a few left the potential's cell as it was.", "A label such as Na1 counts that element's sites, in the structure's order.", "The formation energy is relative to bcc Na, α-Ga and Cl₂ molecules.", "The gap of a halide in r²SCAN+rVV10 is typically 25 to 35% too narrow, by our tests."], "caution": "Some of these results are doubtful; see the notes after them.", "structure": {"cell": {"a": 6.214, "b": 10.373, "c": 7.995, "beta": 91.28}, "sites": [["Na", "2a", 0, 0, 0], ["Na", "2d", 0.5, 0, 0.5], ["Ga", "2e", 0.0296, 0.25, 0.5417], ["Ga", "2e", 0.155, 0.25, 0.26], ["Cl", "2e", 0.6725, 0.25, 0.5754], ["Cl", "2e", 0.8841, 0.25, 0.0685], ["Cl", "4f", 0.1512, 0.0775, 0.6868], ["Cl", "4f", 0.3553, 0.081, 0.185]], "relaxed_in": "r²SCAN+rVV10", "before_relaxation": {"source": "a guess, made by putting other elements into another crystal's structure, and relaxing or resizing it with learned potentials", "space_group": "P2_1/m", "cell": {"a": 6.39, "b": 10.478, "c": 8.064, "beta": 91.65}, "sites": [["Na", "2a", 0, 0, 0], ["Na", "2d", 0.5, 0, 0.5], ["Ga", "2e", 0.0355, 0.25, 0.5458], ["Ga", "2e", 0.1521, 0.25, 0.2637], ["Cl", "2e", 0.6881, 0.25, 0.5806], ["Cl", "2e", 0.8886, 0.25, 0.0729], ["Cl", "4f", 0.1584, 0.0792, 0.6897], ["Cl", "4f", 0.3462, 0.0822, 0.1897]]}}, "values": {"formation_energy_eV_per_atom": -1.655, "energy_above_hull_meV_per_atom": 0, "cohesive_energy_eV_per_atom": 3.27, "band_gap_eV": 4.37, "gap_is_direct": false, "least_direct_gap_eV": 4.39, "density_g_per_cm3": 2.57, "volume_Å3_per_atom": 25.76, "magnetic_order": "none", "dimensions_of_bonding": 3, "is_polar": false, "nearest_neighbours_Å": {"Ga–Cl": 2.24, "Na–Cl": 2.75}, "neighbours": {"Na1": "6 Cl (2 at 2.75, 2 at 2.76 and 2 at 2.81 Å) [NaCl₆ octahedron, angles 79 to 101°]", "Na2": "6 Cl (4 at 2.78 and 2 at 2.86 Å) [NaCl₆ octahedron, angles 81 to 99°]", "Ga1 and Ga2": "3 Cl at 2.24 to 2.25 Å and 1 Ga at 2.40 Å [GaCl₃, with angles of 103 and 105°]", "Cl1, Cl2, Cl3 and Cl4": "1 Ga at 2.24 to 2.25 Å and 2 Na at 2.75 to 2.86 Å"}, "shortest_distances_of_other_pairs_Å": {"Na–Ga": 3.45}, "lowest_mixture_of_other_formulas": [{"formula": "NaGaCl4", "space_group": "P2_12_12_1", "share_of_atoms": 0.8, "formation_energy_eV_per_atom": -1.69, "structure_is_from": "the Materials Project"}, {"formula": "NaCl", "space_group": "Fm-3m", "share_of_atoms": 0.133, "formation_energy_eV_per_atom": -2.147, "structure_is_from": "the Materials Project"}, {"formula": "Ga", "share_of_atoms": 0.067}], "energy_above_that_mixture_meV_per_atom": -17}, "notes_on_the_results": {"notes": ["Through its 6 Cl, Na1 shares edges with 2 Ga, and corners with 6 Na (Na–Cl–Na 129 to 141°) and 2 Ga. Through its 6 Cl, Na2 shares corners with 6 Na (Na–Cl–Na 129 to 133°) and 6 Ga. Through its 3 Cl, Ga1 shares corners with 6 Na. Through its 3 Cl, Ga2 shares edges with 2 Na, and corners with 2 Na.", "Learned potentials relaxed some other structures of this formula and put them higher, and DFT didn't calculate them, so one may still be lower.", "No moments survive from a start with parallel spins.", "The band gap is indirect, from a point near k = (0.22, 0, −0.39) to the zone-boundary point k = (0, 0, 0.5). At their nearest, the two edges' k-points lie 0.24 Å⁻¹ apart. The least direct gap lies at the zone-boundary point k = (0, 0, 0.5). Here k is in the reciprocal axes of the conventional cell."], "on_the_method": {"known_error": "On compounds with a large volume per atom in our tests, it missed measured formation enthalpies by 0.06 eV per atom and volumes by 1.7% on average. Its competing phases and elements may have used any of our builds. Put on one zero, their energies agreed within 0.13 meV per atom in nine of ten, but about one magnetic run in fifty ended in another state."}}, "run_times": {"relaxation_and_ground_state": ["The learned potential PET-MAD, first guess at the structure, which DFT may not use (20 atoms): 10 s on 4 vCPUs (Intel Xeon).", "r²SCAN+rVV10 single point, 2 runs (20 atoms): 8 s (24 k-points, spin-polarised) and 18 s (72 k-points) on 16 vCPUs (Intel Xeon).", "r²SCAN+rVV10 relaxation (20 atoms, 24 k-points, 6 steps): 13 s on 16 vCPUs (Intel Xeon).", "r²SCAN+rVV10 single point with band energies, 2 runs (20 atoms, 24 k-points): 11 s (bands at 41 k-points) and 14 s (bands at 16 k-points) on 16 vCPUs (Intel Xeon).", "Together these used 18 vCPU-minutes."]}}